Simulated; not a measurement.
{"formula": "TlI", "space_group": "Cmcm", "property": "refractive index and optical absorption", "method": {"name": "r²SCAN with spin–orbit coupling, by independent particles, with the shift that would give HSE06's gap without the coupling, and without excitons, local fields or phonons", "program": "dft", "known_error": "In our tests it missed 15 measured gaps of compounds of Tl, Pb or Bi by 0.4 eV on average, mostly too low, and eight refractive indices were 4% too high."}, "notes": ["Each transition is smeared by 0.1 eV, which limits how well an onset is placed.", "In our tests on five halides of Tl or Pb, HSE06's gap with the coupling was 0.4 to 1.0 eV narrower than the measured one.", "The remaining notes are on the crystal's structure and ground state.", "Without spin–orbit coupling, the gap in r²SCAN+rVV10 of a halide of Tl or Pb is typically about 10% too narrow.", "With spin–orbit coupling a gap in r²SCAN+rVV10 is usually too narrow, so it needn't be nearer the real one than the gap without."], "structure": {"cell": {"a": 4.598, "b": 12.843, "c": 5.174}, "sites": [["Tl", "4c", 0, 0.1041, 0.25], ["I", "4c", 0, 0.3625, 0.25]], "relaxed_in": "r²SCAN+rVV10", "starting_structure": "a measured one from the Crystallography Open Database"}, "values": {"refractive_index_at_long_wavelengths": 2.64, "electronic_permittivity": 6.94, "refractive_index_at_589_nm": 3.02, "refractive_index_at_589_nm_by_polarisation": {"along a": 2.93, "along b": 3.01, "along c": 3.12}, "birefringence_at_long_wavelengths": 0.11, "birefringence_at_589_nm": 0.184, "abbe_number": null, "onset_of_direct_absorption_at_1_per_μm_eV": 2.29, "onset_above_band_gap_eV": 0.21, "onset_of_direct_absorption_at_10_per_μm_eV": 2.76, "direct_absorption_at_589_nm_per_μm": 0, "efficiency_of_an_ideal_solar_cell_0.5_μm_thick_by_direct_absorption_percent": 14.7}, "measured": ["The measured band gap is 2.87 eV, as the lowest exciton, at 2 K, from reflection spectra, on a single crystal, taken here to be of the form with space group Cmcm (Ohno et al., Journal of the Physical Society of Japan, 1986).", "A measured gap includes the effects of vibrations and of spin–orbit coupling, which usually narrow it, and an optical one is lower again by the exciton's binding. Where the gap is indirect, a value that isn't said to be direct or indirect may be the lowest direct gap.", "Measured: electronic permittivity 7.7 (square of refractive index, labelled sodium D line).", "Measured: refractive index 2.85 (at 546 nm, 298 K).", "Measured: refractive index 2.72 (at 650 nm, 298 K).", "Measured: refractive index 2.78 (at 589 nm, 298 K).", "Measured: refractive index 2.78 (at 550 nm)."], "ground_state": {"method": "r²SCAN+rVV10", "program": "dft", "energy_above_hull_meV_per_atom": 0, "magnetic_order": "none"}, "notes_on_the_results": {"notes": ["Every transition is moved up by 0.18 eV, which without the coupling would make the least direct gap 2.63 eV, as in HSE06. The coupling narrows r²SCAN's least direct gap by 0.37 eV, to 2.08 eV, which the shift makes 2.26 eV. It narrows r²SCAN's band gap by 0.54 eV, and the same change turns the 2.62 eV in HSE06 into 2.08 eV.", "The polarisations' onsets lie close together: their spread, from where one reaches 1 per μm to where all do, is 0.07 eV.", "Up to 9 eV, the mean ε₂, smoothed by 0.1 eV, has peaks of 12 at 3.8 eV and 3.8 at 8.3 eV.", "The mean index rises by 0.4330 from 656 to 486 nm, for an Abbe number of 4.7, which doesn't count, since the crystal absorbs at or near those wavelengths.", "Sunlight (AM1.5G) offers 12.8 mA/cm² above the band gap of 2.08 eV, of which a film 500 nm thick on a mirror, with no reflection at its front, absorbs 9.0 by direct transitions. With only the radiative loss of a perfect absorber with that gap, a film's efficiency would be 14.7%.", "Without the coupling, by the same functional and shift, absorption would reach 1 per μm at 2.72 eV, which is 0.10 eV above its band gap of 2.62 eV; the spread between polarisations would be 0.26 eV; the index at 589 nm would be 2.78; a film's efficiency would be 8.4%."]}, "run_times": {"this_property": ["r²SCAN single point, 2 runs (4 atoms): 5 s (75 k-points) and 8 s (240 k-points) on 4 vCPUs (AMD EPYC).", "r²SCAN single point with band energies, 3 runs (4 atoms, 75 k-points): from 6 s (bands at 26 k-points) to 8 s (bands at 83 k-points) on 4 vCPUs (AMD EPYC), summing to 20 s.", "HSE06 single point with band energies (4 atoms, 75 k-points, bands at 9 k-points): 12 s on 16 vCPUs (AMD EPYC).", "r²SCAN+SOC single point with band energies (4 atoms, 75 k-points, with a search for the band edges over many further k-points): 7 s on 16 vCPUs (AMD EPYC).", "r²SCAN+SOC single point with independent-particle optics (4 atoms, 144 k-points, 9,216-point k-mesh for the optics, 114 bands): 5.7 min on 16 vCPUs (AMD EPYC).", "r²SCAN single point with independent-particle optics (4 atoms, 144 k-points, 9,216-point k-mesh for the optics, 57 bands): 38 s on 16 vCPUs (AMD EPYC).", "r²SCAN single point with independent-particle optics (4 atoms, 120 k-points, 60-point k-mesh for the optics, 57 bands, k·p interpolation between the k-points): 25 s on 4 vCPUs (AMD EPYC).", "Together these used 1.8 vCPU-hours."]}}